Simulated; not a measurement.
{"material": "amorphous In₂O₃", "defect": "interstitial N", "method": "These results are calculated by density functional theory, in the hybrid HSE06 unless a key names another functional. The film is modelled by 6 periodic cells, with no surface, which were chosen from 8 for a low energy and a wide gap. First the learned potential PET-MAD-S 1.6 quenched them from the melt at about 60 K/ps, with springs to keep hot anions from pairing. r²SCAN then aged each by keeping whichever of over 100 local disturbances lowered it, and r²SCAN+rVV10 relaxed it to zero stress. Plain r²SCAN then relaxed its atoms once more. Each site is a random hollow of a cell. The film only relaxes about the defect, and isn't melted or annealed with it, so an impurity that was there during growth may be bonded otherwise. The search can move the defect by a bond or more, and to another place at each charge. Our plane-wave PAW DFT code relaxed each charge at fixed volume and spin, first in r²SCAN (500 eV) from distorted starts and from the neighbouring charges' structures, and then in HSE06 (450 eV) from the best of those, at the k-point (¼, ¼, ¼), with Γ too for the band edges. Spin–orbit coupling and zero-point motion are left out. Charged cells have Kumagai and Oba's correction, and vertical levels that of Gake et al., both in our own code, with the film's dielectric constants from perturbation theory in r²SCAN, at Γ in one to three of its cells.", "known_error": "In our tests, mostly on vacancies, H and main-group guests in oxides and nitrides, a site's thermodynamic level in HSE06 moved by 0.05 eV in VASP at the same structures (root mean square), by 0.2 in a cell four times as large, and by 0.2 with 60% more starts, which moved a mean of six sites by 0.1. Most hardly moved, and a few by 1 eV or more. Those starts moved HSE06's vertical levels by 0.4 eV, and formation energies in both HSE06 and r²SCAN by 0.2, apart from two sites in Si₃N₄. Where we compared them, HSE06's gaps of such cells lay from about 1.5 eV under measured ones (SiO₂ and AlN) to about 1 over (Nb₂O₅), so whether a level near an edge is in a real film's gap isn't settled.", "check_against_measurements": "In HSE06, eleven vertical levels in amorphous oxides were 0.9 eV from measured absorption, photoemission and detrapping energies (root mean square), which misses our bar of 0.6, though an absorption also has the attraction that these leave out. The error in a change was 1.2 eV, against 2.1 for predicting none. HSE06's thermodynamic levels in two silicate glasses failed against redox potentials in melts: under 80% of pairs were in order, and changes were worse than predicting none. A melt compensates each charge and these cells don't, and the errors follow the defect's charge, by about 1 eV for each unit.", "definitions": "A level is the Fermi level at which two relaxed charges are equal in energy, whatever barrier lies between them. A vertical level keeps the atoms of its first charge, and has no attraction between electron and hole. Each method's edges are its own highest filled and lowest empty levels of the same cell with nothing added. They can be tail states, and they and the film's own traps can lie on the miscoordinated atoms that a fast quench leaves. U is the level at which a charge gains an electron less that at which it loses one. It is given only at sites where every carrier is on or beside the defect, so its mean needn't be the difference of the mean levels. A carrier counts as spread if under about half of it lies in a sphere of 15 atoms' volume. So small a cell can't hold a shallow, hydrogen-like state. A state with no unpaired electron is spin-restricted. Each method has its own state of each charge, which is the lowest that it found, except that one with a spread carrier has to be 0.7 eV lower to count, and one with a carrier trapped elsewhere 0.5 eV. Charges that weren't tried can be lower, as the film itself can trap further carriers. A bond is any contact within 0.45 Å of the covalent radii's sum that no third atom bridges at over 80°. Formation energies have the Fermi level at the method's own valence edge, and exchange atoms with N₂ molecules. They leave out what the glass itself gained, where undoing the defect shows a gain. An atom's spin or share is that in its Voronoi cell.", "charges_tried": ["+1", "0", "−1", "−2", "−3"], "site": "3 of 6", "caution": "Some of these results are doubtful; see the notes after them.", "place_angstrom": [7.15, 3.81, 6.73], "the_host_cells_atoms_by_number_of_bonds_in_r2scan": {"In": {"5": 12, "6": 27, "7": 3}, "O": {"3": 9, "4": 54}}, "structure_before_relaxing_made_from_the_r2scan_host": {"lattice_angstrom": [[11.157, -0.24, 0.018], [-0.244, 11.034, -0.193], [0.017, -0.194, 11.084]], "positions_angstrom": {"In1": [0.47, 8.95, 3.51], "In2": [3.55, 8.64, 10.26], "In3": [1.09, 5.48, 7.4], "In4": [9.21, 4.5, 9.95], "In5": [7.95, 6.46, 6.85], "In6": [1.01, 10.67, 9.83], "In7": [0.74, 6.39, 1.38], "In8": [0.86, 4.03, 4.41], "In9": [8.56, 1.21, 9.35], "In10": [11.67, 1.39, 7.48], "In11": [6.11, 6.5, 10.21], "In12": [6.25, 3.25, 8.93], "In13": [3.61, 3.58, 2.26], "In14": [5.99, 6.28, 3.59], "In15": [4.14, 3.35, 5.49], "In16": [9.55, 10.64, 0.84], "In17": [5.46, 0.88, 3.47], "In18": [9.49, 3.65, 6.98], "In19": [9.84, 6.18, 4.03], "In20": [6.58, 3.97, 1.04], "In21": [2.51, 0.36, 5.22], "In22": [7.52, 0.49, 6.23], "In23": [6.46, 9.7, 0.56], "In24": [8.75, 7.3, 1.02], "In25": [5.17, 8.95, 5.55], "In26": [7.95, 8.87, 3.91], "In27": [1.12, 2.9, 10.88], "In28": [4.37, 0.89, 0.36], "In29": [7.74, 9.24, 8.67], "In30": [1.61, 0.7, 2.09], "In31": [5.0, 0.0, 8.32], "In32": [10.63, 7.41, 9.22], "In33": [3.22, 5.49, 10.63], "In34": [4.6, 6.03, 7.37], "In35": [2.7, 6.57, 4.72], "In36": [7.37, 3.56, 4.64], "In37": [2.17, 9.01, 7.15], "In38": [3.51, 8.71, 2.14], "In39": [9.76, 3.06, 2.04], "In40": [10.11, 0.87, 4.12], "In41": [3.2, 2.87, 8.47], "In42": [10.21, 9.56, 6.38], "O43": [4.48, 7.74, 3.77], "O44": [10.48, 7.41, 2.28], "O45": [2.34, 7.29, 11.41], "O46": [11.59, 2.15, 3.17], "O47": [0.45, 10.48, 7.79], "O48": [2.77, 2.06, 6.6], "O49": [2.87, 4.49, 3.97], "O50": [7.67, 5.64, 0.16], "O51": [9.03, -0.25, 7.83], "O52": [0.63, 6.06, 5.23], "O53": [3.76, 10.48, 6.22], "O54": [8.0, 10.67, 10.46], "O55": [8.98, 1.17, 2.35], "O56": [1.64, 1.67, 9.26], "O57": [5.71, 4.85, 5.12], "O58": [0.26, 1.12, 0.41], "O59": [8.79, 10.46, 4.99], "O60": [6.82, 1.4, 8.03], "O61": [1.27, 7.44, 8.21], "O62": [9.19, 7.98, 7.71], "O63": [7.86, 4.43, 8.14], "O64": [9.8, 8.12, 4.79], "O65": [3.57, 1.82, 3.9], "O66": [5.04, 8.04, 0.63], "O67": [2.92, 9.96, 8.8], "O68": [5.2, 10.19, 10.09], "O69": [8.83, 2.22, 5.49], "O70": [5.4, 2.26, 1.7], "O71": [1.91, 7.46, 2.98], "O72": [3.68, 7.68, 6.34], "O73": [5.12, 5.07, 2.12], "O74": [2.73, 2.16, 1.0], "O75": [2.94, 5.16, 6.44], "O76": [2.05, 4.72, 1.01], "O77": [7.92, 3.87, 2.69], "O78": [4.59, 1.72, 9.54], "O79": [6.85, 7.59, 5.31], "O80": [4.83, 3.87, 7.57], "O81": [2.47, 10.46, 0.33], "O82": [7.9, 6.83, 2.96], "O83": [4.1, 6.83, 9.28], "O84": [-0.35, 10.62, 2.59], "O85": [10.3, 5.34, 8.24], "O86": [6.23, 9.78, 7.26], "O87": [6.24, 10.34, 4.36], "O88": [10.07, 2.36, 8.57], "O89": [10.81, 4.73, 2.88], "O90": [7.68, 2.82, 10.48], "O91": [2.0, 4.4, 9.26], "O92": [10.4, 3.61, 0.18], "O93": [8.73, 5.08, 5.48], "O94": [10.6, 9.11, 10.46], "O95": [0.36, 3.59, 6.43], "O96": [6.38, 6.82, 8.09], "O97": [7.57, 8.02, 10.38], "O98": [6.04, 2.02, 5.14], "O99": [8.12, 9.28, 1.8], "O100": [5.14, -0.52, 1.96], "O101": [1.11, 9.32, 5.44], "O102": [5.18, 4.52, 10.42], "O103": [0.42, 0.77, 5.58], "O104": [10.32, 6.18, 10.9], "O105": [2.32, 10.29, 3.16], "N106": [7.15, 3.81, 6.73]}}, "gap_in_hse06_ev": 2.2, "gap_in_r2scan_ev": 1.2, "levels": [{"charges": "+1/0", "above_valence_edge_in_hse06_ev": 2.81, "below_conduction_edge_in_hse06_ev": -0.61, "above_valence_edge_in_r2scan_ev": 2.14, "notes_on_hse06": ["Here it lies above the conduction edge, so charge 0 is at best metastable."]}, {"charges": "0/−1", "above_valence_edge_in_hse06_ev": 2.36, "below_conduction_edge_in_hse06_ev": -0.16, "above_valence_edge_in_r2scan_ev": 1.62, "notes_on_hse06": ["Here it lies above the conduction edge, so charge −1 is at best metastable."]}, {"charges": "−1/−2", "above_valence_edge_in_hse06_ev": 3.43, "below_conduction_edge_in_hse06_ev": -1.24, "above_valence_edge_in_r2scan_ev": 2.59, "notes_on_hse06": ["Here it lies above the conduction edge, so charge −2 is at best metastable."]}, {"charges": "−2/−3", "above_valence_edge_in_hse06_ev": 2.91, "below_conduction_edge_in_hse06_ev": -0.71, "above_valence_edge_in_r2scan_ev": 2.29, "notes_on_hse06": ["Here it lies above the conduction edge, so charge −3 is at best metastable."]}, {"charges": "+1/−1", "above_valence_edge_in_hse06_ev": 2.58, "below_conduction_edge_in_hse06_ev": -0.39, "above_valence_edge_in_r2scan_ev": 1.88, "notes_on_hse06": ["Here it lies above the conduction edge, so charge −1 is at best metastable."]}, {"charges": "−1/−3", "above_valence_edge_in_hse06_ev": 3.17, "below_conduction_edge_in_hse06_ev": -0.97, "above_valence_edge_in_r2scan_ev": 2.44, "notes_on_hse06": ["Here it lies above the conduction edge, so charge −3 is at best metastable."]}], "vertical_levels": [{"from_charge": "0", "to_charge": "+1", "above_valence_edge_in_hse06_ev": 0.64, "below_conduction_edge_in_hse06_ev": 1.56}, {"from_charge": "−1", "to_charge": "0", "above_valence_edge_in_hse06_ev": 0.99, "below_conduction_edge_in_hse06_ev": 1.21}, {"from_charge": "−2", "to_charge": "−1", "above_valence_edge_in_hse06_ev": 0.79, "below_conduction_edge_in_hse06_ev": 1.41}, {"from_charge": "−3", "to_charge": "−2", "above_valence_edge_in_hse06_ev": 1.17, "below_conduction_edge_in_hse06_ev": 1.03}], "u_by_charge_in_hse06_ev": {"0": -0.45, "−1": 1.08, "−2": -0.52}, "gained_by_the_glass_itself_in_hse06_ev": 0.27, "gained_by_the_glass_itself_in_r2scan_ev": 0.18, "states_in_hse06": [{"charge": "+1", "unpaired_electrons": 0, "carriers": "on or beside the defect", "lowest_of_the_charges_tried_at_fermi_levels": "throughout the gap", "correction_included_in_hse06_ev": 0.15, "bonds_of_the_added_N": "O at 1.39, O at 1.42, In at 2.21, In at 2.28 Å", "new_bonds_between_anions": ["O63–N106 at 1.42 Å", "O96–N106 at 1.39 Å"], "other_minima": [{"uncorrected_energy_over_this_in_hse06_ev": 0.92, "unpaired_electrons": 2}], "unpaired_electrons_tried_in_either_method": [0, 2], "starts": {"HSE06": 2, "r²SCAN": 33}, "largest_force_ev_per_angstrom": 0.029, "relaxed_positions_of_atoms_that_moved_over_0.15_angstrom": {"In1": [0.61, 8.93, 3.45], "In3": [0.95, 5.34, 7.15], "In5": [8.35, 6.79, 6.51], "In7": [0.78, 6.5, 1.2], "In8": [0.91, 4.08, 4.24], "In9": [8.39, 1.37, 9.45], "In10": [11.06, 1.46, 7.54], "In11": [5.95, 6.33, 10.57], "In12": [5.9, 3.24, 9.02], "In13": [3.66, 4.02, 1.64], "In15": [3.94, 3.36, 5.22], "In18": [9.32, 3.79, 6.8], "In19": [9.85, 6.15, 3.81], "In20": [6.72, 3.91, 1.2], "In24": [8.78, 7.42, 0.92], "In27": [0.99, 2.86, 10.8], "In29": [7.9, 9.4, 8.84], "In30": [1.72, 0.87, 2.25], "In32": [10.82, 7.53, 9.17], "In33": [2.9, 5.59, 9.96], "In34": [4.74, 5.85, 7.08], "In35": [2.79, 6.53, 4.53], "In36": [7.2, 3.65, 4.77], "In37": [2.22, 8.74, 7.2], "In38": [3.61, 8.88, 2.2], "In41": [2.92, 2.63, 8.28], "O45": [2.13, 7.31, 10.91], "O46": [11.5, 2.13, 3.29], "O47": [0.42, 9.6, 8.1], "O48": [2.72, 2.06, 6.37], "O49": [2.88, 4.48, 3.59], "O50": [7.7, 5.64, 0.34], "O51": [9.31, 0.05, 7.95], "O52": [0.66, 6.05, 5.03], "O56": [1.26, 1.48, 9.09], "O57": [5.49, 5.01, 5.05], "O61": [1.42, 7.04, 8.21], "O62": [9.18, 8.16, 7.83], "O63": [7.18, 4.11, 7.14], "O64": [9.64, 7.89, 5.04], "O65": [3.3, 1.6, 3.79], "O69": [8.67, 2.14, 5.52], "O71": [2.03, 7.46, 2.76], "O73": [5.32, 5.24, 2.03], "O74": [2.68, 2.29, 0.9], "O75": [2.87, 5.09, 6.16], "O76": [1.93, 4.83, 0.61], "O77": [7.96, 3.8, 2.83], "O78": [4.35, 1.64, 9.46], "O80": [4.51, 3.85, 7.69], "O83": [4.43, 6.85, 9.1], "O84": [-0.29, 10.67, 2.75], "O85": [9.99, 5.46, 7.98], "O86": [6.39, 9.75, 7.36], "O87": [6.23, 10.49, 4.46], "O88": [9.69, 2.74, 8.59], "O89": [10.88, 4.75, 2.66], "O90": [7.42, 2.94, 10.42], "O91": [1.71, 4.19, 8.97], "O92": [10.18, 3.44, 0.09], "O93": [8.75, 5.11, 5.24], "O94": [10.51, 9.08, 10.65], "O95": [0.17, 3.54, 6.27], "O96": [7.13, 5.37, 8.92], "O97": [7.39, 8.01, 10.41], "O98": [5.75, 2.22, 5.02], "O102": [4.73, 4.49, 10.59], "O103": [0.33, 0.6, 5.84], "N106": [6.94, 5.45, 7.55]}}, {"charge": "0", "unpaired_electrons": 1, "carriers": "on or beside the defect", "bonds_of_the_added_N": "O at 1.29, In at 2.15, In at 2.16, In at 2.37 Å", "new_bonds_between_anions": ["O98–N106 at 1.29 Å"], "atoms_with_most_spin": [{"atom": "N106", "spin": 0.45}, {"atom": "O98", "spin": 0.4, "from_the_added_atom_angstrom": 1.3, "bonds": "N at 1.29, In at 2.24 Å"}], "other_minima": [{"uncorrected_energy_over_this_in_hse06_ev": 0.44, "unpaired_electrons": 1}], "unpaired_electrons_tried_in_either_method": [1, 3], "starts": {"HSE06": 2, "r²SCAN": 30}, "largest_force_ev_per_angstrom": 0.027, "relaxed_positions_of_atoms_that_moved_over_0.15_angstrom": {"In1": [0.57, 9.08, 3.51], "In7": [0.68, 6.39, 1.53], "In14": [5.8, 6.09, 3.63], "In15": [4.02, 3.56, 5.53], "In17": [5.57, 0.89, 3.29], "In19": [9.87, 6.19, 4.29], "In21": [2.72, 0.62, 5.11], "In22": [7.7, 0.26, 6.35], "In24": [8.66, 7.27, 1.2], "In25": [5.02, 8.85, 5.48], "In29": [7.49, 8.98, 8.7], "In32": [10.66, 7.38, 9.42], "In34": [4.64, 6.26, 7.36], "In36": [7.57, 3.34, 4.52], "In37": [1.96, 9.1, 7.07], "In42": [9.99, 9.21, 6.58], "O43": [4.34, 7.62, 3.74], "O44": [10.31, 7.47, 2.66], "O51": [8.89, -0.55, 7.93], "O53": [3.59, 10.44, 6.14], "O57": [5.73, 4.23, 4.58], "O59": [8.96, 10.3, 4.97], "O62": [9.15, 7.79, 8.02], "O64": [8.88, 7.68, 5.4], "O65": [3.72, 1.91, 3.78], "O69": [8.99, 2.11, 5.48], "O70": [5.45, 2.21, 1.57], "O72": [3.43, 7.78, 6.34], "O73": [5.01, 5.08, 1.96], "O79": [6.02, 6.82, 5.72], "O80": [4.88, 4.06, 7.57], "O82": [7.61, 6.88, 3.04], "O85": [10.39, 5.18, 8.46], "O86": [6.12, 9.71, 7.13], "O87": [6.22, 9.97, 4.22], "O88": [10.04, 2.09, 8.43], "O93": [8.7, 4.9, 5.51], "O96": [6.46, 7.01, 8.3], "O97": [7.55, 8.01, 10.56], "O98": [5.33, 1.8, 6.0], "O101": [0.57, 8.84, 5.51], "O103": [0.68, 0.75, 5.44], "O104": [10.31, 6.24, 11.15], "N106": [6.31, 1.47, 5.24]}}, {"charge": "−1", "unpaired_electrons": 0, "carriers": "on or beside the defect", "correction_included_in_hse06_ev": 0.05, "bonds_of_the_added_N": "O at 1.48, In at 2.13, In at 2.15, In at 2.20 Å", "new_bonds_between_anions": ["O69–N106 at 1.48 Å"], "unpaired_electrons_tried_in_either_method": [0, 2], "starts": {"HSE06": 2, "r²SCAN": 38}, "largest_force_ev_per_angstrom": 0.055, "relaxed_positions_of_atoms_that_moved_over_0.15_angstrom": {"In1": [0.65, 8.96, 3.46], "In4": [9.19, 4.46, 10.13], "In5": [7.97, 6.85, 6.6], "In8": [0.71, 3.85, 4.55], "In10": [11.48, 1.32, 7.5], "In14": [5.87, 6.4, 3.57], "In15": [4.14, 3.62, 5.53], "In17": [5.47, 0.99, 3.37], "In18": [9.42, 3.77, 7.17], "In19": [9.92, 6.15, 4.18], "In21": [2.62, 0.58, 5.15], "In22": [7.67, 0.48, 6.25], "In25": [5.05, 9.11, 5.44], "In30": [1.8, 0.74, 2.06], "In34": [4.68, 6.15, 7.29], "In35": [2.57, 6.53, 4.78], "In36": [7.27, 3.74, 4.74], "In39": [9.7, 3.04, 2.21], "In40": [10.33, 0.68, 3.96], "O43": [4.46, 7.89, 3.7], "O44": [10.46, 7.41, 2.52], "O46": [11.76, 2.1, 3.09], "O48": [2.91, 2.21, 6.46], "O52": [0.57, 5.93, 5.33], "O55": [9.11, 1.07, 2.24], "O57": [5.66, 5.16, 5.27], "O59": [8.94, 10.41, 4.91], "O62": [9.21, 8.03, 7.89], "O63": [7.86, 4.41, 8.45], "O64": [9.34, 7.86, 5.2], "O65": [3.39, 1.65, 3.5], "O69": [9.66, 2.54, 4.69], "O73": [5.04, 5.02, 2.25], "O74": [2.77, 2.23, 0.81], "O79": [6.65, 7.79, 5.21], "O84": [-0.16, 10.55, 2.44], "O85": [10.35, 5.32, 8.45], "O87": [6.26, 10.59, 4.42], "O90": [7.57, 2.73, 10.6], "O93": [8.67, 5.18, 5.61], "O95": [0.36, 3.56, 6.63], "O98": [5.7, 2.38, 4.88], "O101": [0.81, 8.94, 5.48], "O103": [0.58, 0.73, 5.56], "O104": [10.33, 6.22, 11.07], "O105": [2.4, 10.16, 3.23], "N106": [8.61, 2.4, 5.72]}}, {"charge": "−2", "unpaired_electrons": 1, "carriers": "on or beside the defect", "correction_included_in_hse06_ev": 0.19, "bonds_of_the_added_N": "In at 2.10, In at 2.10, In at 2.11 Å", "atoms_with_most_spin": [{"atom": "N106", "spin": 0.86}, {"atom": "O69", "spin": 0.1, "from_the_added_atom_angstrom": 2.5, "bonds": "In at 2.12, In at 2.21, In at 2.23, In at 2.25 Å"}], "unpaired_electrons_tried_in_either_method": [1], "starts": {"HSE06": 1, "r²SCAN": 35}, "largest_force_ev_per_angstrom": 0.006, "relaxed_positions_of_atoms_that_moved_over_0.15_angstrom": {"In1": [0.61, 9.0, 3.45], "In4": [9.23, 4.4, 10.14], "In5": [7.95, 6.87, 6.45], "In8": [0.74, 3.9, 4.5], "In10": [11.44, 1.37, 7.52], "In11": [6.45, 6.17, 9.8], "In14": [5.88, 6.42, 3.57], "In15": [4.26, 3.77, 5.49], "In17": [5.5, 1.12, 3.36], "In18": [9.4, 3.81, 7.18], "In21": [2.61, 0.69, 5.15], "In22": [7.57, 0.35, 6.36], "In25": [5.01, 9.16, 5.45], "In29": [7.6, 9.13, 8.69], "In30": [1.77, 0.76, 2.07], "In34": [4.66, 6.24, 7.24], "In36": [7.71, 3.53, 4.57], "In37": [2.04, 9.09, 7.08], "In38": [3.56, 8.96, 2.19], "In39": [9.87, 3.08, 2.15], "In40": [10.3, 0.85, 4.02], "In41": [3.18, 2.92, 8.31], "In42": [10.12, 9.42, 6.46], "O43": [4.41, 7.9, 3.77], "O44": [10.44, 7.47, 2.46], "O45": [2.15, 7.16, 11.07], "O46": [11.89, 2.11, 3.03], "O48": [3.03, 2.33, 6.36], "O53": [3.56, 10.58, 6.27], "O55": [9.12, 1.12, 2.24], "O56": [1.64, 1.68, 9.1], "O57": [5.54, 5.48, 5.38], "O60": [6.72, 1.3, 8.16], "O62": [9.2, 7.98, 7.87], "O63": [7.75, 4.6, 8.56], "O64": [9.39, 7.86, 5.14], "O65": [3.45, 1.7, 3.5], "O66": [4.84, 8.13, 0.76], "O69": [9.83, 2.89, 4.39], "O70": [5.39, 2.32, 1.56], "O72": [3.57, 7.84, 6.28], "O74": [2.79, 2.18, 0.81], "O75": [2.93, 5.32, 6.5], "O79": [6.71, 7.98, 5.13], "O80": [4.88, 4.02, 7.66], "O81": [2.57, 10.41, 0.45], "O83": [4.35, 6.81, 9.28], "O85": [10.35, 5.27, 8.44], "O87": [6.11, 10.75, 4.52], "O88": [9.97, 2.31, 8.71], "O89": [10.96, 4.83, 2.81], "O95": [0.35, 3.6, 6.63], "O96": [6.52, 7.07, 7.88], "O97": [7.45, 7.92, 10.42], "O98": [5.8, 2.74, 4.57], "O100": [5.3, -0.4, 1.99], "O101": [0.76, 9.04, 5.47], "O103": [0.57, 0.87, 5.57], "O105": [2.35, 10.27, 3.33], "N106": [8.24, 2.34, 6.22]}}, {"charge": "−3", "unpaired_electrons": 0, "correction_included_in_hse06_ev": 0.54, "bonds_of_the_added_N": "In at 2.10, In at 2.10, In at 2.15, In at 2.21 Å", "unpaired_electrons_tried_in_either_method": [0], "starts": {"HSE06": 2, "r²SCAN": 16}, "largest_force_ev_per_angstrom": 0.028, "relaxed_positions_of_atoms_that_moved_over_0.15_angstrom": {"In5": [7.92, 6.82, 6.53], "In8": [0.69, 3.94, 4.44], "In9": [8.5, 1.11, 9.47], "In11": [6.41, 6.14, 9.8], "In12": [6.63, 3.18, 8.31], "In15": [4.22, 3.77, 5.52], "In17": [5.5, 1.11, 3.34], "In21": [2.63, 0.7, 5.16], "In22": [7.54, 0.5, 6.43], "In23": [6.39, 9.55, 0.56], "In25": [5.0, 9.16, 5.44], "In29": [7.5, 9.12, 8.68], "In30": [1.75, 0.76, 2.08], "In31": [4.86, -0.11, 8.36], "In34": [4.64, 6.28, 7.24], "In36": [7.65, 3.51, 4.63], "In37": [1.99, 9.07, 7.06], "In38": [3.54, 8.93, 2.2], "In40": [10.29, 0.87, 4.02], "In42": [10.06, 9.45, 6.49], "O44": [10.44, 7.49, 2.44], "O45": [2.11, 7.15, 11.09], "O46": [11.84, 2.13, 3.01], "O48": [3.06, 2.29, 6.46], "O51": [8.91, -0.39, 7.86], "O53": [3.52, 10.54, 6.26], "O54": [7.99, 10.51, 10.48], "O55": [9.1, 1.11, 2.24], "O57": [5.53, 5.45, 5.41], "O60": [6.66, 1.09, 8.37], "O62": [9.16, 7.97, 7.9], "O63": [7.76, 4.93, 8.52], "O64": [9.33, 7.91, 5.16], "O65": [3.42, 1.69, 3.48], "O66": [4.8, 8.08, 0.79], "O67": [2.79, 9.82, 8.84], "O69": [9.77, 2.88, 4.44], "O70": [5.41, 2.26, 1.52], "O72": [3.52, 7.83, 6.25], "O73": [5.08, 5.0, 2.26], "O74": [2.77, 2.19, 0.84], "O75": [2.93, 5.31, 6.5], "O78": [4.36, 1.54, 9.5], "O79": [6.68, 7.93, 5.14], "O80": [4.89, 4.04, 7.67], "O81": [2.54, 10.41, 0.46], "O83": [4.28, 6.8, 9.26], "O85": [10.38, 5.19, 8.4], "O86": [6.07, 9.78, 7.2], "O87": [6.13, 10.77, 4.53], "O88": [9.99, 2.24, 8.61], "O89": [10.87, 4.84, 2.79], "O95": [0.41, 3.59, 6.57], "O96": [6.44, 7.18, 7.89], "O97": [7.42, 7.89, 10.44], "O98": [5.72, 2.74, 4.52], "O100": [5.27, -0.44, 1.99], "O101": [0.69, 9.05, 5.48], "O103": [0.59, 0.88, 5.55], "O105": [2.33, 10.25, 3.34], "N106": [7.81, 2.62, 6.53]}}], "notes_on_the_results": {"caution": ["This cell began to crystallise in the search, at one charge or more, by the strength of its Bragg reflections. So its levels and bonds needn't be an amorphous film's, and its searched states are given no formation energy."]}}